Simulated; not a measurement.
{"series": "Al(CH3)3* + MoCl5* → Al(CH3)3Cl* + MoCl4*, on the clean faces of conductors", "what_changes": "the face", "about": "These values are gathered from the members' own records, and the series may have further members that aren't given here. A pair of members is compared in the methods that have both. The methods disagree on it if two put it in opposite orders, each by more than any stated margin, and it's otherwise too close to tell if one is within that margin. Signs are counted likewise. A percentage is null where the mean size is within the margin. Agreement between methods doesn't show that they're right.", "quantities": [{"quantity": "the reaction's energy, in eV", "methods_and_checks": ["Plane-wave PAW DFT. rev-vdW-DF2 made the structures and vibrations, from starts that learned potentials proposed, and r²SCAN+rVV10, optB88-vdW and RPBE are single points on those structures. optB88-vdW is close kin to rev-vdW-DF2, so their agreement shows little, and RPBE has no dispersion, so it binds large fragments too weakly. A star marks what is adsorbed. Each fragment is alone in its cell on a clean face, where a film that grows is crowded and rough. Energies are electronic, with no zero-point energy unless they say so. Against 9 binding energies of H, O and small molecules on Ru, Rh and Ir, derived from measurements, the mean absolute error was 0.33 eV (29% of the mean size) in rev-vdW-DF2, 0.49 (43%) in r²SCAN+rVV10, 0.33 (29%) in optB88-vdW and 0.29 (25%) in RPBE. In rev-vdW-DF2, all of them were too strong. RPBE's error is mostly that of NH₃ and two alkanes, which it binds too weakly or not at all. In rev-vdW-DF2, 7 differences between them of over 0.2 eV (0.61 on average) were 25% off, and 100% had the right sign. So rev-vdW-DF2 missed our pass mark (0.2 eV and 25%, with differences under 50% off and 85% right in sign). Trends between faces are barely tested. No measured case had a halogen, a precursor or a large ligand, or was on Mo or a compound. In all 26 whole reactions that were checked against tabulated enthalpies (of metal halides, carbonyls and RuO₄), all four methods put the way from the gaseous precursor to the film too far uphill, by a mean 1.6 to 1.9 eV a molecule (47% to 57% of the mean size). Their spread doesn't show this error, and how it's shared among the steps is unknown."], "members": [{"member": "Mo(110)", "note": "Al(CH3)3Cl* has a pose 1.23 eV lower in rev-vdW-DF2 that counts as broken, though its Al–C distance is only 2.76 Å, so its energy depends on where a bond is taken to end.", "rev-vdW-DF2": -0.16, "r²SCAN+rVV10": 0.04, "optB88-vdW": -0.38, "RPBE": -0.64}, {"member": "Mo(111)", "rev-vdW-DF2": 0.96, "r²SCAN+rVV10": 1.16, "optB88-vdW": 0.72, "RPBE": 0.75}, {"member": "Mo(321)", "rev-vdW-DF2": 0.16, "r²SCAN+rVV10": 0.19, "optB88-vdW": 0.09, "RPBE": 0.23}], "agreement": {"margin": 0.05, "all methods but RPBE": {"on_each_member's_sign": {"agree": 2, "disagree": 0, "too_close_to_tell": 1}, "on_each_pair's_order": {"agree": 3, "disagree": 0}}, "all methods": {"on_each_member's_sign": {"agree": 2, "disagree": 0, "too_close_to_tell": 1}, "on_each_pair's_order": {"agree": 3, "disagree": 0}}, "r²SCAN+rVV10 against rev-vdW-DF2": {"on_each_member's_sign": {"agree": 2, "disagree": 0, "too_close_to_tell": 1}, "on_each_pair's_order": {"agree": 3, "disagree": 0}, "mean_difference": 0.143, "mean_absolute_difference_as_percent_of_the_mean_size": 33.6, "mean_absolute_difference_in_changes_between_members_as_percent_of_their_mean_size": 15.2}, "optB88-vdW against rev-vdW-DF2": {"on_each_member's_sign": {"agree": 3, "disagree": 0}, "on_each_pair's_order": {"agree": 3, "disagree": 0}, "mean_difference": -0.177, "mean_absolute_difference_as_percent_of_the_mean_size": 41.4, "mean_absolute_difference_in_changes_between_members_as_percent_of_their_mean_size": 15.2}, "RPBE against rev-vdW-DF2": {"on_each_member's_sign": {"agree": 3, "disagree": 0}, "on_each_pair's_order": {"agree": 3, "disagree": 0}, "mean_difference": -0.207, "mean_absolute_difference_as_percent_of_the_mean_size": 59.4, "mean_absolute_difference_in_changes_between_members_as_percent_of_their_mean_size": 49.1}}}]}